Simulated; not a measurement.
{"formula": "CaV2Ir2", "space_group": "I4/mmm", "property": "orbital make-up of the electronic states", "method": {"name": "r²SCAN, with Löwdin's projections of the states", "program": "our DFT code", "known_error": "In our tests on 61 crystals, our DFT code and VASP agreed within 0.05 eV on a centre and 1 point on a share nine times in ten, but another choice of orbitals often changes a share by 10 to 60% of itself, and typically moves a centre by 0.1 eV, or by 0.3 for an early metal's d and 0.7 for a metal's p."}, "notes": ["Our DFT code projects the states on free atoms' orbitals, made orthogonal by Löwdin's method, and our own script averages over energy, so counts and shares are approximate.", "A shell's centre is the mean energy of the middle 80% of its filled states, over all its element's atoms, and its marks are the means around their 10% and 90% points. Its count includes its share of the bonds, so a formally empty shell has one too.", "Energies are from the Fermi level, and states are counted down to −12 eV, or −17 for V 3d. A shell may have gaps between its marks, so its centre is a mean and needn't be a level. Weight in a distant band can pull a mark far out, and the centre too.", "Densities of states are of both spins, and are converged to about 5%, except beside narrow peaks and in dips. Those at the Fermi level are averaged over about 0.1 eV, so beside a steep edge they take in its tail.", "The rest of the states lies in shells that aren't named, such as most elements' outer s, or in no orbital, as between the atoms. Most metals' empty p shells aren't projected on, so their neighbours' counts and shares take in part of that weight.", "The empty d shell of Ca is projected on for the shares, and not for the counts.", "The d shell of Ca is wide enough to take in part of the neighbours' states, so its weight at the Fermi level can be too high.", "These states are calculated without spin–orbit coupling, which would split Ir 5d."], "caution": "The crystal's structure or ground state is in some doubt; see the notes after the results.", "structure": {"cell": {"a": 4.239, "c": 10.127}, "sites": [["Ca", "2a", 0, 0, 0], ["V", "4d", 0, 0.5, 0.25], ["Ir", "4e", 0, 0, 0.3724]], "relaxed_in": "r²SCAN", "starting_structure": "a calculated one from the Alexandria database"}, "values": {"filled_shells": {"V 3d": {"electrons_per_atom": 3.9, "centre_eV": -2.4, "lower_mark_eV": -4.4, "upper_mark_eV": -0.5}, "Ir 5d": {"electrons_per_atom": 8.0, "centre_eV": -3.63, "lower_mark_eV": -4.7, "upper_mark_eV": -2.0}}, "states_at_the_fermi_level_per_eV_per_atom": 0.57, "mean_states_per_eV_per_atom_in_ranges_from_the_fermi_level": {"−1.5 to 0 eV": 0.69, "−0.3 to 0 eV": 0.42, "0 to 0.3 eV": 0.71, "0 to 1.5 eV": 1.22}, "shares_at_the_fermi_level_percent": {"V 3d": 57, "Ir 5d": 14, "Ca 3d": 9, "the rest": 20}, "states_at_the_fermi_level_per_eV_per_atom_of_its_element": {"Ca 3d": 0.26, "V 3d": 0.82, "Ir 5d": 0.2}}, "ground_state": {"method": "r²SCAN", "program": "our DFT code", "energy_above_hull_meV_per_atom": 42, "magnetic_order": "antiferromagnetic"}, "notes_on_the_results": {"notes": ["Within 1.5 eV of the Fermi level the density of states, per eV and atom and averaged over about 0.1 eV, is highest (2.03) at +1.25 eV. Within 1.5 eV of the Fermi level it is lowest (0.37) at −0.20 eV.", "The remaining notes are on the crystal's structure and ground state.", "Only some starts reach its moments, and DFT often gives such a metal moments that the real one lacks, so this one's may not be real."]}, "run_times": {"this_property": ["Our DFT code, r²SCAN single point with density of states, 2 runs (5 atoms, 9×9×9 k-mesh, 17×17×17 k-mesh for the density of states, spin-polarised): 44 to 46 s each on 16 vCPUs (AMD EPYC).", "Of these, the runs added for the analysis of the shells (methods run: r²SCAN) used 12 vCPU-minutes.", "Of these, the runs added for the analysis of the Fermi level (methods run: r²SCAN) used 12 vCPU-minutes.", "A calculation may also rest on runs that weren't added for it."]}}